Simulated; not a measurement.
{"material": "amorphous Al₇₅Hf₂₅ oxynitride with 12% N", "family": "amorphous high-κ oxides", "design": {"base": "Al", "second": "Hf", "second_percent": 25, "third": null, "third_percent": 0, "fourth": null, "fourth_percent": 0, "nitrogen": 12}, "nominal_atomic_percent": {"Al": 29.61, "Hf": 9.87, "N": 7.26, "O": 53.26}, "method": "The learned potential PET-MAD-S 1.6 cooled 6 melts of about 99 atoms (starting temperature 3900 to 4400 K) at 85 to 96 K/ps, with its pressure corrected to DFT's, to 45% of their starting temperature, and then to 300 K in a few ps. r²SCAN+rVV10 then relaxed each glass's atoms and volume at 0 K. Springs kept the hot anions from pairing. So fast a quench leaves more disorder than a real glass has, and the composition may really crystallise or unmix. VASP then calculated the cells in r²SCAN+rVV10 at one k-point, without spin. A cell counts as relaxed if no force is over 0.15 eV/Å. A learned potential proposes how the ions follow a strain or a field, and directions in which it slides are pinned. That can leave one cell's modulus a fifth too high. The moduli are Voigt's averages, an upper bound. Neighbours are counted within 1.32 times the cation's usual distance to its three nearest anions, and their means are over the cations. The mean bond length averages each kind of bond's median. The formation energy is from the elements' crystals and molecules, whose runs had their own cutoff and k-meshes, with no correction. The electrons' responses are plain r²SCAN's. The spectrum is of independent electrons on a finer mesh, with the empty bands raised by HSE06's shift. Tauc's line is fitted where α is 30,000 to 200,000 per cm, and no gap is given where it ends well below the cells' lowest transitions. The index is at 633 nm, from ε∞ in a finite field, with that spectrum's dispersion.", "check_against_measurements": {"summary": "Against measurements on dense films and bulk glasses of oxides and oxynitrides, this method's mean error, and its root-mean-square error in a change, were: density 1% low and 5% (45 cases); Young's modulus 18% low and 21% (29 cases); index 1% high and 3% (34 cases); dielectric constant κ 3% low and 37% (76 cases); Tauc gap 13% low and 23% (31 cases, and 1 with no value). Over amorphous materials of all sorts, they were 1% high and 2% for 50 bond lengths, and 1% high and 13% for 53 coordination numbers. No formation energy or thermal conductivity was compared.", "properties": {"density": {"bar": "met", "least_change_taken_as_resolved": "12%"}, "Young's modulus": {"bar": "missed, with an error in a change of 21% (23% among films), against a bar of 11% and 64% for predicting no change", "least_change_taken_as_resolved": "26%"}, "refractive index": {"bar": "missed, with an error in a change of 4.1% among films, against a bar of 3.5% and 19% for predicting no change", "least_change_taken_as_resolved": "7%"}, "dielectric constant κ": {"bar": "missed, with an error in a change of 37% (45% among films), against a bar of 15% and 90% for predicting no change", "least_change_taken_as_resolved": "57%"}, "Tauc gap": {"bar": "missed, with an error in a change of 23%, against a bar of 9% and 39% for predicting no change", "least_change_taken_as_resolved": "26%"}, "mean bond length": {"bar": "missed, with an error in a change of 2.7% among films, against a bar of 2% and 22% for predicting no change", "least_change_taken_as_resolved": "4%"}, "mean coordination number": {"bar": "missed, with an error in a change of 13% (15% among films), against a bar of 10% and 69% for predicting no change", "least_change_taken_as_resolved": "17%"}}}, "density_g_per_cm3": {"mean": 5.192, "standard_error": 0.088, "cells": 6}, "youngs_modulus_gpa": {"mean": 167.12, "standard_error": 7.997, "cells": 6}, "refractive_index": {"mean": 1.863, "standard_error": 0.016, "cells": 4}, "static_dielectric_constant": {"mean": 11.019, "standard_error": 0.592, "cells": 4}, "tauc_gap_ev": {"mean": 4.909, "standard_error": 0.181, "cells": 4}, "mean_coordination": {"mean": 4.91, "standard_error": 0.043, "cells": 6}, "mean_bond_length_angstrom": {"mean": 1.916, "standard_error": 0.002, "cells": 6}, "formation_energy_ev_per_atom": {"mean": -3.101, "standard_error": 0.008, "cells": 6}, "reuss_lower_bound_on_youngs_modulus_gpa": 146.355, "neighbours": {"Al": {"N": {"number": 0.634, "median_distance_angstrom": 1.874}, "O": {"number": 3.834, "median_distance_angstrom": 1.811}}, "Hf": {"N": {"number": 0.881, "median_distance_angstrom": 2.132}, "O": {"number": 5.339, "median_distance_angstrom": 2.121}}, "N": {"Al": {"number": 2.581, "median_distance_angstrom": 1.874}, "Hf": {"number": 1.209, "median_distance_angstrom": 2.132}}, "O": {"Al": {"number": 2.123, "median_distance_angstrom": 1.811}, "Hf": {"number": 0.997, "median_distance_angstrom": 2.121}}}, "spectrum": {"note": "Near and below the gap it includes the defect states that so fast a quench leaves.", "photon_energy_ev": [3.9, 4.4, 4.9, 5.4, 5.9, 6.4, 6.9, 7.4, 7.9], "epsilon_2": [0.0, 0.002, 0.023, 0.171, 0.488, 1.003, 1.565, 2.095, 2.592]}, "notes_on_the_results": {"remarks": ["HSE06's highest filled and lowest empty levels at Γ, which may be a defect's, lie 5.17, 4.55, 4.60, 4.27 eV apart in the cells. It puts the six levels on each side of the gap 1.03 eV further apart, on average, than r²SCAN does.", "Tauc's line is fitted to the cells' mean r²SCAN spectrum of independent electrons, raised by that much, where α is 30,000 to 200,000 cm⁻¹. α first reaches 10,000 cm⁻¹ at 5.30 eV and 100,000 cm⁻¹ at 6.20 eV.", "The cells' own indices are 1.889, 1.815, 1.875, 1.872, and those cells' mean density is 5.159 g/cm³."]}, "run_times": ["melt and quench on the learned potential PET-MAD-S 1.6 (with VASP's single points, to correct its pressure), 6 runs (96 to 101 atoms): 5,967 to 6,623 s each on 4 vCPUs (AMD EPYC).", "r²SCAN+rVV10 relaxation in VASP, 6 runs (96 to 101 atoms): 205 to 444 s each on 16 vCPUs (AMD EPYC, Intel Xeon).", "r²SCAN response to a field in VASP, 4 runs (96 to 101 atoms): 708 to 1,719 s each on 16 vCPUs (AMD EPYC, Intel Xeon).", "r²SCAN+rVV10 force constants in VASP, 4 runs (96 to 101 atoms): 431 to 795 s each on 16 vCPUs (AMD EPYC, Intel Xeon).", "r²SCAN+rVV10 elastic constants in VASP, 6 runs (96 to 101 atoms): 631 to 938 s each on 16 vCPUs (AMD EPYC, Intel Xeon).", "HSE06 levels in VASP, 4 runs (96 to 101 atoms): 99 to 298 s each on 16 vCPUs (AMD EPYC, Intel Xeon).", "r²SCAN optical spectrum in VASP, 4 runs (96 to 101 atoms): 309 to 538 s each on 16 vCPUs (AMD EPYC, Intel Xeon)."]}